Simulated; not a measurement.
{"formula": "La4AsPTe2", "space_group": "P2/m", "property": "plasma frequency and Fermi velocity", "method": {"name": "r²SCAN+rVV10", "program": "The DFT code and BoltzTraP2 26.3.1", "known_error": "In our tests on 28 metals, its plasma frequencies missed the measured ones by 13% in the median and were mostly too high, most of all in the magnets Fe and FeSn, at 1.7 and 2.6 times the measured."}, "notes": ["BoltzTraP2 interpolated the bands from 1743 irreducible k-points. The sums over the Fermi surface are at 300 K, without spin–orbit coupling. The plasma frequency is Drude's, unscreened. All electrons are taken to have one mean free path λ, which isn't calculated. Correlations that make electrons heavier are left out."], "structure": {"cell": {"a": 7.619, "b": 4.395, "c": 7.829, "beta": 108.88}, "sites": [["La", "2m", 0.2644, 0, 0.7807], ["La", "2n", 0.2446, 0.5, 0.2218], ["As", "1a", 0, 0, 0], ["P", "1e", 0.5, 0.5, 0], ["Te", "1f", 0, 0.5, 0.5], ["Te", "1g", 0.5, 0, 0.5]], "relaxed_in": "r²SCAN+rVV10", "starting_structure": "a calculated one from the Alexandria database"}, "values": {"plasma_frequency_eV": 3.36, "rms_fermi_velocity_1e5_m_per_s": 5.47, "resistivity_times_mean_free_path_1e-16_ohm_m2": 24.9, "lowest_plasma_frequency_eV": 2.84, "highest_plasma_frequency_eV": 3.66, "resistivity_times_mean_free_path_along_best_axis_1e-16_ohm_m2": 21.4, "resistivity_times_mean_free_path_along_worst_axis_1e-16_ohm_m2": 33.8}, "ground_state": {"method": "r²SCAN+rVV10", "program": "dft", "energy_above_hull_meV_per_atom": 0, "magnetic_order": "none"}, "notes_on_the_results": {"notes": ["The plasma frequency is 3.66 eV along a, 3.53 along b and 2.84 normal to the ab plane, with a root mean square of 3.36. On their own k-mesh, these sums have 0.45 states per eV and atom at the Fermi level.", "The resistivity times λ is 21.4 × 10⁻¹⁶ Ω m² along a, 22.7 along b and 33.8 normal to the ab plane, with a harmonic mean of 24.9."]}, "run_times": {"this_property": ["r²SCAN+rVV10 single point with band energies, 7 runs (8 atoms, 200 k-points): from 12 s (bands at 95 k-points) to 2.5 min (bands at 1,743 k-points) on 16 vCPUs (AMD EPYC), summing to 4.5 min.", "BoltzTraP2, band interpolation and Boltzmann transport, 4 runs (8 atoms): from 4 s (3 bands, 95 irreducible k-points) to 17 s (4 bands, 1,743 irreducible k-points) on 4 vCPUs (AMD EPYC), summing to 30 s.", "Together these used 73 vCPU-minutes."]}}